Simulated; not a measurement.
{"formula": "PdTeO4", "space_group": "P2_1/c", "property": "orbital make-up of the electronic states", "method": {"name": "r²SCAN, with Löwdin's projections of the states", "program": "our DFT code", "known_error": "In our tests on 61 crystals, our DFT code and VASP agreed within 0.05 eV on a centre and 1 point on a share nine times in ten, but another choice of orbitals often changes a share by 10 to 60% of itself, and typically moves a centre by 0.1 eV, or by 0.3 for an early metal's d and 0.7 for a metal's p."}, "notes": ["Our DFT code projects the states on free atoms' orbitals, made orthogonal by Löwdin's method, and our own script averages over energy, so counts and shares are approximate.", "A shell's centre is the mean energy of the middle 80% of its filled states, over all its element's atoms, and its marks are the means around their 10% and 90% points. Its count includes its share of the bonds, so a formally empty shell has one too.", "What a shell has below the lowest energy that is counted, as in the 2s bands of N, O and F, is left out, so its count can be short.", "Energies are from the valence-band top, and states are counted down to −12 eV, or −17 for Te 5s. A shell may have gaps between its marks, so its centre is a mean and needn't be a level. Weight in a distant band can pull a mark far out, and the centre too.", "The shares of the highest filled and the lowest empty state are means over any states that are degenerate with them. Those within 0.3 eV can differ, since a flatter band nearby can outweigh that state.", "The rest of the states lies in shells that aren't named, such as most elements' outer s, or in no orbital, as between the atoms. Most metals' empty p shells aren't projected on, so their neighbours' counts and shares take in part of that weight.", "These states are calculated without spin–orbit coupling, which would split Te 5p.", "The remaining notes are on the crystal's structure and ground state.", "r²SCAN can choose the wrong magnetic order, or give one to a crystal that really has none."], "caution": "The crystal's structure or ground state is in some doubt; see the notes after the results.", "values": {"filled_shells": {"Pd 4d": {"electrons_per_atom": 8.4, "centre_eV": -2.44, "lower_mark_eV": -5.6, "upper_mark_eV": -0.6}, "Te 5s": {"electrons_per_atom": 0.8, "centre_eV": -11.09, "lower_mark_eV": -12.8, "upper_mark_eV": -4.4}, "Te 5p": {"electrons_per_atom": 1.3, "centre_eV": -7.19, "lower_mark_eV": -9.3, "upper_mark_eV": -3.6}, "O 2p": {"electrons_per_atom": 4.9, "centre_eV": -4.31, "lower_mark_eV": -7.5, "upper_mark_eV": -1.7}}, "shares_within_0.3_eV_of_the_valence_band_top_percent": {"Pd 4d": 50, "O 2p": 37, "Te 5p": 2, "Te 5s": 2, "the rest": 8}, "shares_within_0.3_eV_of_the_conduction_band_bottom_percent": {"O 2p": 37, "Te 5s": 21, "Pd 4d": 18, "Te 5p": 1, "the rest": 23}, "shares_of_the_highest_filled_state_percent": {"Pd 4d": 50, "O 2p": 40, "Te 5p": 2, "Te 5s": 1, "the rest": 8}, "shares_of_the_lowest_empty_state_percent": {"O 2p": 31, "Pd 4d": 26, "Te 5s": 16, "Te 5p": 1, "the rest": 26}}, "structure": {"cell": {"a": 5.729, "b": 4.811, "c": 5.638, "beta": 110.91}, "sites": [["Pd", "2a", 0, 0, 0], ["Te", "2d", 0.5, 0, 0.5], ["O", "4e", 0.1827, 0.1694, 0.3759], ["O", "4e", 0.364, 0.7251, 0.6839]], "relaxed_in": "r²SCAN", "starting_structure": "a calculated one from the Alexandria database"}, "ground_state": {"method": "r²SCAN", "program": "our DFT code", "energy_above_hull_meV_per_atom": 68, "magnetic_order": "antiferromagnetic"}, "notes_on_the_results": {"notes": ["The remaining notes are on the crystal's structure and ground state.", "Learned potentials relaxed some other structures of this formula and put them higher, and DFT didn't calculate them, so one may still be lower.", "Without a U, the gap in r²SCAN of a compound with moments on an open d shell can be several times too narrow."]}, "run_times": {"this_property": ["Our DFT code, r²SCAN single point with density of states (24 atoms, 108 k-points, 720-point k-mesh for the density of states, spin-polarised): 1.7 min on 16 vCPUs (AMD EPYC)."]}}